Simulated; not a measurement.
{"formula": "Li3Ca2OsO6", "space_group": "C2/m", "property": "refractive index and optical absorption", "method": {"name": "r²SCAN by independent particles, moved to HSE06's gap, without excitons, local fields, phonons or spin–orbit coupling", "program": "our DFT code", "known_error": "We have no test on magnets, and in our tests on 54 other crystals with direct gaps over 1.2 eV, it missed the refractive index measured below the gap by 3% on average."}, "notes": ["In a magnet one shift for all transitions is crude, and those within an ion's own shell, which colour many such crystals, are missing. If p, d or f levels of Os form a band edge, spin–orbit coupling mixes them, which can brighten a weak or forbidden transition, though not one that parity forbids, and can shrink the spread between polarisations.", "Spin–orbit coupling, which is left out, may change the gap and this spectrum.", "The onsets share the error of HSE06's gap. In our one test on a magnet of a 4d or 5d metal HSE06's gap was about 2 eV wider than the measured one, and in 44 magnetic insulators of 3d metals it missed by 0.7 eV on average.", "The remaining notes are on the crystal's structure and ground state.", "With spin–orbit coupling a gap in r²SCAN is usually too narrow, so it needn't be nearer the real one than the gap without.", "The magnetic orders were compared without spin–orbit coupling, which is strong on Os, and can change which is lowest.", "r²SCAN can choose the wrong magnetic order, or give one to a crystal that really has none."], "caution": "The crystal's structure or ground state is in some doubt; see the notes after the results.", "values": {"refractive_index_at_long_wavelengths": 1.97, "electronic_permittivity": 3.88, "refractive_index_at_589_nm": 2.03, "refractive_index_at_589_nm_by_polarisation": {"nearly perpendicular to the ab plane": 2.01, "at 9° from a": 2.03, "along b": 2.06}, "birefringence_at_long_wavelengths": 0.053, "birefringence_at_589_nm": 0.053, "abbe_number": 18, "onset_of_direct_absorption_at_1_per_μm_eV": 3.03, "onset_above_band_gap_eV": 0.07, "onset_of_direct_absorption_at_10_per_μm_eV": 3.21, "direct_absorption_at_589_nm_per_μm": 0, "efficiency_of_an_ideal_solar_cell_0.5_μm_thick_by_direct_absorption_percent": 3.1}, "structure": {"cell": {"a": 5.492, "b": 9.949, "c": 5.188, "beta": 108.16}, "sites": [["Li", "2a", 0, 0, 0], ["Li", "4g", 0, 0.3749, 0], ["Ca", "4h", 0, 0.1698, 0.5], ["Os", "2d", 0, 0.5, 0.5], ["O", "4i", 0.2711, 0, 0.7328], ["O", "8j", 0.212, 0.3587, 0.738]], "relaxed_in": "r²SCAN", "starting_structure": "a calculated one from the Alexandria database"}, "ground_state": {"method": "r²SCAN", "program": "our DFT code", "energy_above_hull_meV_per_atom": 30, "magnetic_order": "antiferromagnetic"}, "repeats": [{"of": "an absorption spectrum", "report": ["Optical spectrum by independent particles, in VASP with r²SCAN, on the structure that r²SCAN relaxed in our DFT code, without excitons, local fields, phonons or spin–orbit coupling. It takes from our DFT code what the highest bands add to ε₁. VASP's own direct gap at our DFT code's k-point is 1.76 eV, against 1.71 in our DFT code. VASP's spectrum is moved to the first run's gaps in HSE06, which weren't repeated here.", "It gives: Kane energy of the transition across the least direct gap, 0.00 eV; photon energy at which absorption reaches 1 per μm, 3.04 eV; height of the onset of absorption above the band gap, 0.08 eV; absorption coefficient at 589 nm, 0.00 per μm; spread of the onset of absorption between polarisations, 0.07 eV; refractive index at 589 nm, 2.03; birefringence at 589 nm, 0.051; electronic permittivity by independent particles, 3.89; Abbe number, 17.9; long-wave birefringence by independent particles, 0.052; limiting solar efficiency of a film 500 nm thick, 3.1%."]}], "notes_on_the_results": {"notes": ["Every transition is moved up by 1.29 eV, which makes the least direct gap 2.99 eV, as in HSE06. The band gap in HSE06 is 2.96 eV, and without phonons nothing is absorbed between the two.", "The transition across r²SCAN's least direct gap is forbidden or nearly so: its Kane energy 2|p|²/m is under 0.01 eV. No transition at that point up to 3.0 eV higher has a mean Kane energy of 1 eV.", "Some polarisation reaches 1 per μm at 3.01 eV, and at 3.10 eV all of them do, a spread of 0.09 eV. The first polarisation lies along b and the last at 46° from a, 90° apart.", "Up to 10 eV, the mean ε₂, smoothed by 0.1 eV, has peaks of 1.1 at 3.2 eV, 4.9 at 5.3 eV, 1.2 at 6.8 eV and 5.2 at 8.4 eV.", "Sunlight (AM1.5G) offers 2.1 mA/cm² above the band gap of 2.96 eV, of which a film 500 nm thick on a mirror, with no reflection at its front, absorbs 1.3. With only the radiative loss of a perfect absorber with that gap, a film's efficiency would be 3.1%.", "The remaining notes are on the crystal's structure and ground state.", "Without a U, the gap in r²SCAN of a compound with moments on an open d shell can be several times too narrow."]}, "run_times": {"this_property": ["Our DFT code, HSE06 single point with band energies (24 atoms, 36 k-points, bands at 7 k-points, spin-polarised): 94 s on 16 vCPUs (Intel Xeon).", "Our DFT code, r²SCAN single point with independent-particle optics (24 atoms, 144 k-points, 174 bands, k·p interpolation between the k-points, spin-polarised): 91 s on 16 vCPUs (Intel Xeon).", "Our DFT code, r²SCAN single point with independent-particle optics (24 atoms, 144 k-points, 1 k-point for the optics, 63 empty bands, spin-polarised): 61 s on 16 vCPUs (Intel Xeon).", "Together these used 66 vCPU-minutes."]}}